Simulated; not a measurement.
{"formula": "Ba3Ag2Au", "space_group": "Cmmm", "property": "Bader charges", "method": {"name": "r²SCAN, with Bader's analysis of the density", "program": "our DFT code", "known_error": "In our tests on over 100 crystals, our DFT code's and VASP's mean charges of an element differed by 0.01 e in the median, and by about 0.3 e at most, in perchlorates, where our DFT code's match a calculation with all the electrons."}, "notes": ["A Bader charge is not an oxidation state: in a salt it's usually smaller, and in an alloy it also counts how the atoms share the space.", "Our own script averages the atoms' charges, and gives any maximum of the density on a bond between two like atoms of a non-metal or metalloid to those atoms.", "Electrons between the atoms, as in an electride, count as an atom's unless the density has a maximum there.", "The values leave out spin–orbit coupling."], "structure": {"cell": {"a": 5.709, "b": 17.189, "c": 8.11}, "sites": [["Ba", "4k", 0, 0, 0.2535], ["Ba", "8n", 0, 0.3308, 0.2581], ["Ag", "2b", 0.5, 0, 0], ["Ag", "2c", 0.5, 0, 0.5], ["Ag", "4i", 0, 0.1672, 0], ["Au", "4j", 0, 0.1626, 0.5]], "relaxed_in": "r²SCAN", "starting_structure": "a calculated one from the Alexandria database"}, "values": {"mean_charges_e": {"Ba": 1.17, "Ag": -1.07, "Au": -1.35}, "mean_basin_volumes_Å3": {"Ba": 29.2, "Ag": 36.8, "Au": 38.0}}, "ground_state": {"method": "r²SCAN", "program": "our DFT code", "energy_above_hull_meV_per_atom": 35, "magnetic_order": "none"}, "run_times": {"this_property": ["Our DFT code, r²SCAN single point with Bader charges (12 atoms, 216 k-points): 20 s on 16 vCPUs (Intel Xeon)."]}}